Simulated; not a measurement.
{"formula": "NiRh2Zn8", "space_group": "Immm", "property": "relaxed structure and formation energy", "method": {"name": "r²SCAN", "program": "our DFT code", "known_error": "On alloys and other crystals with few anions or none in our tests, it missed measured formation enthalpies by 0.05 eV per atom and volumes by 1.5% on average. Its competing phases and elements may have used any of our builds. Put on one zero, their energies agreed within 0.13 meV per atom in nine of ten, but about one magnetic run in fifty ended in another state."}, "notes": ["The hull is built from a list of measured and predicted phases of these elements, in the same method. Most of those were relaxed by a learned potential and then loosely by DFT, which in a few left the potential's cell as it was.", "In our tests the cohesive energies of 22 transition metals missed by 0.4 eV per atom on average, and a compound carries its elements' errors in proportion.", "The states at the Fermi level are averaged over about 0.1 eV.", "A label such as Zn1 counts that element's sites, in the structure's order.", "The formation energy is relative to ferromagnetic fcc Ni, fcc Rh and hcp Zn.", "Our list of phases has no other structure of this formula, so none was compared."], "structure": {"cell": {"a": 4.071, "b": 6.595, "c": 11.171}, "sites": [["Ni", "2a", 0, 0, 0], ["Rh", "4i", 0, 0, 0.2912], ["Zn", "4h", 0, 0.1906, 0.5], ["Zn", "4j", 0.5, 0, 0.1428], ["Zn", "8l", 0, 0.2919, 0.1421]], "relaxed_in": "r²SCAN", "before_relaxation": {"source": "a calculated one from the Alexandria database", "space_group": "Immm", "cell": {"a": 4.081, "b": 6.51, "c": 11.828}, "sites": [["Ni", "2a", 0, 0, 0], ["Rh", "4i", 0, 0, 0.2963], ["Zn", "4h", 0, 0.1965, 0.5], ["Zn", "4j", 0.5, 0, 0.1489], ["Zn", "8l", 0, 0.2868, 0.1409]]}}, "values": {"formation_energy_eV_per_atom": -0.261, "energy_above_hull_meV_per_atom": 79, "cohesive_energy_eV_per_atom": 2.74, "band_gap_eV": 0.0, "states_at_fermi_level_per_eV_per_atom": 0.31, "unenhanced_sommerfeld_coefficient_mJ_per_K2_per_mol_of_atoms": 0.74, "density_g_per_cm3": 8.72, "volume_Å3_per_atom": 13.63, "magnetic_order": "none", "dimensions_of_bonding": 3, "is_polar": false, "nearest_neighbours_Å": {"Ni–Zn": 2.5, "Zn–Zn": 2.51, "Rh–Zn": 2.55}, "neighbours": {"Ni": "12 Zn (4 at 2.50, 4 at 2.59 and 4 at 2.88 Å)", "Rh": "10 Zn at 2.55 to 2.65 Å", "Zn1": "7 Zn (1 at 2.51, 4 at 2.58 and 2 at 2.59 Å), 2 Rh at 2.65 Å and 2 Ni at 2.88 Å", "Zn2": "2 Ni at 2.59 Å, 8 Zn (2 at 2.59, 2 at 2.77 and 4 at 2.80 Å) and 2 Rh at 2.63 Å", "Zn3": "1 Ni at 2.50 Å, 3 Rh (1 at 2.55 and 2 at 2.57 Å) and 6 Zn at 2.58 to 2.80 Å"}, "shortest_distances_of_other_pairs_Å": {"Ni–Rh": 3.25, "Rh–Rh": 3.98}, "lowest_mixture_of_other_formulas": [{"formula": "RhZn3", "space_group": "I4/mmm", "share_of_atoms": 0.727, "formation_energy_eV_per_atom": -0.386, "structure_is_from": "Alexandria"}, {"formula": "Ni16Zn53", "space_group": "Cmce", "share_of_atoms": 0.17, "formation_energy_eV_per_atom": -0.201, "structure_is_from": "the Materials Project"}, {"formula": "NiZn", "space_group": "P4/mmm", "share_of_atoms": 0.103, "formation_energy_eV_per_atom": -0.254, "structure_is_from": "the Materials Project"}], "energy_above_that_mixture_meV_per_atom": 79}, "repeats": [{"of": "relaxation and ground state", "report": ["VASP relaxed NiRh₂Zn₈ again in r²SCAN, from our DFT code's structure but with its own starting spins, with VASP's own PAW files and energies of the elements. Our DFT code's values are in brackets.", "It has space group Immm, with a = 4.084 Å (4.071 Å), b = 6.635 Å (6.595 Å), c = 11.083 Å (11.171 Å), and no atom shifted by more than 0.018 Å within the cell.", "Formation energy: −0.259 eV per atom (−0.261).", "Volume: 13.65 Å³ per atom (13.63).", "Gap: 0.00 eV (0.00)."], "run_times": {"this_calculation": ["The learned potential PET-OMat, finite-difference Hessian to precondition DFT's relaxation, 2 runs (11 atoms): 14 s each on 4 vCPUs (AMD EPYC)."]}}], "notes_on_the_results": {"notes": ["DFT reaches this structure both by itself and after a learned potential has taken the relaxation's first steps. No distortion of lower symmetry was looked for, except any that an order of spins or orbitals brings, so the crystal may be unstable against one.", "No lower state came from starting with parallel or opposed spins."]}, "run_times": {"relaxation_and_ground_state": ["The learned potential PET-OMat, first guess at the structure, which DFT may not use (11 atoms): 15 s on 4 vCPUs (AMD EPYC).", "Our DFT code, r²SCAN single point, 17 runs (11 atoms): from 12 s (360 k-points, light settings) to 31 s (648 k-points) on 4 vCPUs, summing to 5.4 min.", "Our DFT code, r²SCAN single point, 8 runs (22 atoms, spin-polarised, light settings): from 13 s (96 k-points) to 54 s (180 k-points) on 16 vCPUs, summing to 3.0 min.", "Our DFT code, r²SCAN relaxation, 4 runs (11 atoms): from 10 s (240 k-points, 9 steps) to 24 s (576 k-points, 10 steps) on 16 vCPUs (AMD EPYC), summing to 62 s.", "Our DFT code, r²SCAN relaxation (11 atoms, 96 k-points, 5 steps): 20 s on 4 vCPUs (AMD EPYC).", "Our DFT code, r²SCAN single point with band energies (11 atoms, 300 k-points, bands at 249 k-points): 29 s on 16 vCPUs (Intel Xeon).", "Together these used 97 vCPU-minutes."]}}